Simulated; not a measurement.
{"formula": "BiWO2", "space_group": "R-3m", "property": "Bader charges", "method": {"name": "r²SCAN+U (U = 3 eV on W), with Bader's analysis of the density", "program": "our DFT code", "known_error": "In our tests on over 100 crystals, our DFT code's and VASP's mean charges of an element differed by 0.01 e in the median, and by about 0.3 e at most, in perchlorates, where our DFT code's match a calculation with all the electrons."}, "notes": ["A Bader charge is not an oxidation state: in a salt it's usually smaller, and in an alloy it also counts how the atoms share the space.", "Our own script averages the atoms' charges, and gives any maximum of the density on a bond between two like atoms of a non-metal or metalloid to those atoms.", "Electrons between the atoms, as in an electride, count as an atom's unless the density has a maximum there.", "The values leave out spin–orbit coupling.", "The remaining notes are on the crystal's structure and ground state.", "The magnetic orders were compared without spin–orbit coupling, which is strong on W, and can change which is lowest.", "r²SCAN+U can choose the wrong magnetic order, or give one to a crystal that really has none."], "caution": "The crystal's structure or ground state is in some doubt; see the notes after the results.", "values": {"mean_charges_e": {"Bi": 0.64, "W": 1.99, "O": -1.32}, "mean_basin_volumes_Å3": {"Bi": 26.8, "W": 14.6, "O": 12.2}}, "structure": {"cell": {"a": 3.384, "c": 19.896}, "sites": [["Bi", "3a", 0, 0, 0], ["W", "3b", 0, 0, 0.5], ["O", "6c", 0, 0, 0.1203]], "relaxed_in": "r²SCAN+U (U = 3 eV on W)", "starting_structure": "a calculated one from the Alexandria database"}, "ground_state": {"method": "r²SCAN+U", "program": "our DFT code", "energy_above_hull_meV_per_atom": 305, "magnetic_order": "antiferromagnetic", "kind_of_order_is_decided_in_this_method": false}, "notes_on_the_results": {"notes": ["The remaining notes are on the crystal's structure and ground state.", "The magnetic order is undecided, since the lowest states are too close to rank with confidence.", "In its magnetic order, a distortion strains the crystal by up to 0.5% and shifts atoms by up to 0.02 Å, which is averaged out in the structure that is given.", "The crystal comes out as a metal with its U, which suits insulators: a U favours moments, and an order of charges or orbitals that would open a gap can be missed.", "Spin–orbit coupling takes the ground state's density of states at the Fermi level from 0.13 to 0.17 per eV per atom.", "A U works against bonds between atoms of Mo or W, and favours moments in their place: in our tests with r²SCAN, it removed the pairs of MoO₂'s measured structure, and took the real La₂Mo₂O₇ from 9 to 67 meV per atom above the hull. Here such atoms have moments and lie near enough to bond, so those moments, the structure and any gap may be false, and the crystal may seem more stable than it is."]}, "run_times": {"this_property": ["Our DFT code, r²SCAN+U single point with Bader charges (16 atoms, 800 k-points, spin-polarised): 76 s on 16 vCPUs (AMD EPYC)."]}}